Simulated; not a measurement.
{"material": "AuAl₂ on β-Ga₂O₃(100)", "family": "contacts to zinc oxide and gallium oxide", "design": {"semiconductor": "beta-Ga2O3", "face": "(100)", "contact": "AuAl2"}, "name": "AuAl₂ on β-Ga₂O₃(100)", "semiconductor": "beta-Ga2O3", "semiconductor_face": "(100)", "contact": "AuAl2", "contact_structure": "fluorite type", "contact_space_group": "Fm-3m", "spin": "none, so any magnetic order is left out", "terminating_element": null, "segregated_element": null, "method": "Periodic cells of alternating semiconductor and contact, each with two interfaces and its own orientation of the contact, which takes the strain. The learned potential PET-MAD chose each cell's endings and arrangement. The DFT code then relaxed all but the semiconductor's middle in r²SCAN (PAW, 480 eV). A barrier joins r²SCAN's Fermi level to the bulk's HSE06 band edges through the electrostatic potential in that middle. It and the interface energy are means of the cell's two interfaces. The interface energy is against the bulk semiconductor and the strained contact, whose strain energy is the learned potential's, at the chemical potentials given, which are in the middle of any range that is left free, and against the pure element for any added atoms. That with no reservoir has each cell at the potentials that favour it least, of those that the two crystals allow. A relaxation has settled once its forces are under 0.12 eV/Å and the next step promises under 0.03 eV, or once they are under 0.35 eV/Å and two steps have gained under 0.03 eV.", "check_against_measurements": {"summary": "This method failed its comparison with measurements on such contacts. Against published electron barriers of 28 contacts on ZnO and β-Ga₂O₃, it was 0.57 eV off (root mean square), and 0.28 eV too low on average. The difference between two contacts was 0.75 eV off, which is worse than the 0.25 eV of predicting none, as it makes barriers vary with the metal far more than measured ones do. Compounds and interface energies are unchecked. That comparison came before the search was made to favour stoichiometric faces, and a rerun of most of its cases was still worse than predicting none. The calculated gaps of ZnO and β-Ga₂O₃ are only 2.50 and 4.19 eV, against a measured 3.35 (as quoted in Allen's thesis, University of Canterbury, 2008) and 4.88 (as quoted by Mock et al., Physical Review B 96, 245205, 2017), so hole barriers are probably too low. So these values are this method's, and aren't known to be a real contact's.", "properties": {}}, "notes": ["every interface is clean and at 0 K; the search lets the outer 3 to 4 Å of each crystal mix, which for a reactive metal can take up most or all of the contact, as that may be only 11 Å thick", "the search is short and can miss the lowest arrangement, and the barriers have no image lowering or band bending", "the k-mesh is shifted to leave out the zone's centre, so states at a band's very edge aren't sampled; a negative barrier means that the Fermi level lies in the band, and its size is rough", "in choosing the cells, any more or less O than a stoichiometric face has was priced at whichever end of the semiconductor's range of chemical potentials favours it least"], "caution": "Some of these results are doubtful; see the notes after them.", "electron_barrier_eV": 0.39, "hole_barrier_eV": 3.8, "hse06_band_gap_eV": 4.19, "interface_energy_J_per_m2": -2.48, "interface_energy_with_no_reservoir_J_per_m2": -0.46, "values_are": "means over the cells", "cells_without_a_result": 0, "barrier_standard_error_eV": 0.27, "barrier_standard_error_is": "from the 0.27 eV by which such a contact's cells usually scatter", "chemical_potentials_against_the_elements_eV": {"Ga": -2.61, "O": -1.74, "Au": -0.73, "Al": -0.36}, "cells": [{"contact_face": "(100)", "contact_strains_percent": [1.1, -3.4], "area_angstrom2": 35.3, "formula": "Al19Au8Ga27O45", "electron_barrier_eV": 0.39, "hole_barrier_eV": 3.8, "interface_energy_J_per_m2": -2.48, "rough_electron_barriers_at_the_semiconductors_upper_and_lower_faces_from_the_field_in_its_middle_eV": [0.12, 0.66], "k_mesh": [6, 4, 1], "largest_force_eV_per_angstrom": 0.039, "relaxation_settled": true, "thickest_mixed_layer_angstrom": 1.6, "contact_atoms": 27, "contact_atoms_over_3.6_angstrom_from_the_semiconductors": 16, "structure_from_the_learned_potential": {"lattice_angstrom": [[0.0, 5.808, 0.0], [-6.077, 0.0, 0.0], [-2.861, 0.027, 35.645]], "species": ["Al", "Al", "Al", "Al", "Au", "Au", "Al", "Al", "O", "Al", "O", "O", "O", "Al", "Ga", "Ga", "O", "O", "O", "O", "Ga", "Ga", "Ga", "Ga", "O", "O", "O", "O", "O", "O", "O", "O", "Ga", "Ga", "Ga", "Ga", "O", "O", "O", "O", "Ga", "Ga", "Ga", "Ga", "O", "O", "O", "O", "O", "O", "O", "O", "Ga", "Ga", "Ga", "Ga", "O", "O", "O", "O", "Ga", "Ga", "Ga", "Ga", "O", "O", "O", "O", "O", "O", "O", "O", "Ga", "Ga", "Ga", "Ga", "O", "O", "O", "O", "Al", "Ga", "O", "Al", "Al", "Au", "Au", "Al", "Al", "Al", "Al", "Au", "Au", "Al", "Al", "Al", "Al", "Au", "Au"], "cartesian_positions_angstrom": [[-1.63, 1.308, -15.892], [-1.631, 4.306, -15.852], [-4.726, 1.362, -15.891], [-4.723, 4.267, -15.806], [-3.121, 2.734, -14.445], [-0.112, 5.804, -14.272], [-1.72, 4.298, -12.989], [-1.696, 1.347, -12.545], [-2.834, 5.658, -12.587], [-4.605, -0.016, -12.393], [-0.963, 3.006, -11.994], [-4.811, 1.342, -11.167], [-4.874, 4.498, -11.14], [-5.643, 2.918, -10.854], [-1.812, 0.847, -9.947], [-4.784, -0.009, -9.758], [-5.925, 2.917, -9.064], [-3.144, 5.752, -8.993], [-2.849, 2.691, -8.966], [-0.285, 0.114, -8.924], [-1.39, 2.963, -7.892], [-4.371, 2.875, -7.925], [-3.048, 5.721, -7.038], [-0.042, 5.751, -7.012], [-4.575, 4.504, -7.096], [-1.52, 4.506, -6.94], [-4.555, 1.324, -6.912], [-1.491, 1.369, -6.872], [-3.044, 0.144, -5.076], [0.02, 0.148, -5.059], [-3.038, 2.77, -4.931], [0.0, 2.77, -4.931], [-1.519, 1.561, -4.864], [-4.557, 1.561, -4.864], [-3.038, 4.38, -4.054], [0.0, 4.38, -4.054], [-1.519, 4.423, -3.02], [-4.557, 4.423, -3.02], [-1.519, 1.426, -2.931], [-4.557, 1.426, -2.931], [0.0, 1.469, -1.897], [-3.038, 1.469, -1.897], [-1.519, 4.288, -1.087], [-4.557, 4.288, -1.087], [0.0, 3.079, -1.02], [-3.038, 3.079, -1.02], [0.0, 5.69, -0.913], [-3.038, 5.69, -0.913], [-1.519, 4.504, 0.913], [-4.557, 4.504, 0.913], [-1.519, 1.308, 1.02], [-4.557, 1.308, 1.02], [0.0, 0.099, 1.087], [-3.038, 0.099, 1.087], [-1.519, 2.918, 1.897], [-4.557, 2.918, 1.897], [0.0, 2.961, 2.931], [-3.038, 2.961, 2.931], [0.0, 5.772, 3.02], [-3.038, 5.772, 3.02], [-4.557, 0.006, 4.054], [-1.519, 0.006, 4.054], [0.0, 2.826, 4.864], [-3.038, 2.826, 4.864], [-4.557, 1.616, 4.931], [-1.519, 1.616, 4.931], [-4.565, 4.226, 5.073], [-1.51, 4.226, 5.073], [-3.038, 3.043, 6.907], [-0.0, 3.052, 6.924], [-3.039, 5.647, 6.922], [-0.001, 5.66, 6.994], [-4.556, 4.448, 7.044], [-1.524, 4.448, 7.044], [-3.036, 1.423, 7.786], [-6.074, 1.46, 7.839], [-1.553, 1.442, 8.898], [-4.519, 1.441, 8.9], [-4.561, 4.418, 9.012], [-1.52, 4.417, 9.012], [-0.002, 4.405, 9.967], [-3.041, 4.158, 10.061], [-0.0, 2.756, 10.604], [-1.368, 1.612, 10.684], [-4.705, 1.621, 10.685], [0.007, 5.759, 12.079], [-3.034, 2.8, 12.129], [-4.566, 4.296, 13.622], [-1.5, 4.296, 13.62], [-4.562, 1.374, 13.672], [-1.503, 1.375, 13.666], [-3.026, 5.751, 15.185], [-6.077, 2.838, 15.203], [-1.521, 1.389, 16.735], [-4.547, 4.297, 16.688], [-4.556, 1.384, 16.715], [-1.53, 4.291, 16.714], [-3.056, 2.859, 18.256], [-6.064, 5.715, 18.253]]}, "structure_relaxed_in_r2scan": {"lattice_angstrom": [[0.0, 5.808, 0.0], [-6.077, 0.0, 0.0], [-2.92, -0.01, 35.486]], "species": ["Al", "Al", "Al", "Al", "Au", "Au", "Al", "Al", "O", "Al", "O", "O", "O", "Al", "Ga", "Ga", "O", "O", "O", "O", "Ga", "Ga", "Ga", "Ga", "O", "O", "O", "O", "O", "O", "O", "O", "Ga", "Ga", "Ga", "Ga", "O", "O", "O", "O", "Ga", "Ga", "Ga", "Ga", "O", "O", "O", "O", "O", "O", "O", "O", "Ga", "Ga", "Ga", "Ga", "O", "O", "O", "O", "Ga", "Ga", "Ga", "Ga", "O", "O", "O", "O", "O", "O", "O", "O", "Ga", "Ga", "Ga", "Ga", "O", "O", "O", "O", "Al", "Ga", "O", "Al", "Al", "Au", "Au", "Al", "Al", "Al", "Al", "Au", "Au", "Al", "Al", "Al", "Al", "Au", "Au"], "cartesian_positions_angstrom": [[-1.583, 1.332, -15.802], [-1.595, 4.342, -15.819], [-4.715, 1.348, -15.802], [-4.699, 4.322, -15.742], [-3.121, 2.778, -14.456], [-0.082, 5.786, -14.246], [-1.686, 4.309, -13.006], [-1.646, 1.316, -12.612], [-2.817, 5.633, -12.491], [-4.593, -0.037, -12.394], [-0.973, 2.992, -11.984], [-4.797, 1.338, -11.148], [-4.876, 4.481, -11.112], [-5.652, 2.902, -10.847], [-1.766, 0.764, -9.983], [-4.755, -0.007, -9.765], [-5.948, 2.907, -9.043], [-3.129, 5.762, -8.964], [-2.891, 2.73, -8.932], [-0.247, 0.094, -8.899], [-1.419, 2.962, -7.896], [-4.399, 2.888, -7.909], [-3.045, 5.721, -7.034], [-0.039, 5.74, -7.004], [-4.578, 4.505, -7.034], [-1.523, 4.502, -6.912], [-4.563, 1.327, -6.88], [-1.494, 1.361, -6.855], [-3.043, 0.153, -5.044], [0.012, 0.158, -5.026], [-3.038, 2.77, -4.931], [0.0, 2.77, -4.931], [-1.519, 1.561, -4.864], [-4.557, 1.561, -4.864], [-3.038, 4.38, -4.054], [0.0, 4.38, -4.054], [-1.519, 4.423, -3.02], [-4.557, 4.423, -3.02], [-1.519, 1.426, -2.931], [-4.557, 1.426, -2.931], [0.0, 1.469, -1.897], [-3.038, 1.469, -1.897], [-1.519, 4.288, -1.087], [-4.557, 4.288, -1.087], [0.0, 3.079, -1.02], [-3.038, 3.079, -1.02], [0.0, 5.69, -0.913], [-3.038, 5.69, -0.913], [-1.519, 4.504, 0.913], [-4.557, 4.504, 0.913], [-1.519, 1.308, 1.02], [-4.557, 1.308, 1.02], [0.0, 0.099, 1.087], [-3.038, 0.099, 1.087], [-1.519, 2.918, 1.897], [-4.557, 2.918, 1.897], [0.0, 2.961, 2.931], [-3.038, 2.961, 2.931], [0.0, 5.772, 3.02], [-3.038, 5.772, 3.02], [-4.557, 0.006, 4.054], [-1.519, 0.006, 4.054], [0.0, 2.826, 4.864], [-3.038, 2.826, 4.864], [-4.557, 1.616, 4.931], [-1.519, 1.616, 4.931], [-4.565, 4.22, 5.04], [-1.512, 4.22, 5.039], [-3.037, 3.041, 6.872], [-0.001, 3.046, 6.89], [-3.038, 5.651, 6.888], [-0.002, 5.669, 6.948], [-4.555, 4.454, 7.044], [-1.524, 4.453, 7.046], [-3.033, 1.426, 7.779], [-6.073, 1.457, 7.839], [-1.552, 1.423, 8.873], [-4.515, 1.426, 8.87], [-4.569, 4.403, 8.97], [-1.524, 4.4, 8.977], [-0.007, 4.387, 9.952], [-3.051, 4.319, 10.123], [0.007, 2.721, 10.5], [-1.36, 1.599, 10.676], [-4.689, 1.615, 10.672], [0.03, 5.748, 12.044], [-3.018, 2.809, 12.1], [-4.585, 4.279, 13.599], [-1.468, 4.286, 13.587], [-4.576, 1.393, 13.648], [-1.478, 1.387, 13.637], [-3.015, 5.736, 15.06], [-6.07, 2.841, 15.199], [-1.542, 1.372, 16.639], [-4.515, 4.311, 16.599], [-4.518, 1.362, 16.613], [-1.544, 4.301, 16.632], [-3.054, 2.844, 18.153], [-6.065, 5.734, 18.124]]}}], "notes_on_the_results": {"notes": ["in cell 1 one or more of the contact's atoms have at least four O neighbours, as in their oxide, which the mixed layer's thickness can miss; the barrier is that of this reacted interface", "in cell 1 the two interfaces together hold much more O than the semiconductor's formula gives, as the search could add and remove atoms; a real contact with less O to draw on could have another barrier", "at electron barriers under 0.31 eV the Fermi level is inside r²SCAN's own conduction band, whose electrons may hold the barrier up", "in its cell the two crystals have mixed, so the interface isn't abrupt: the barrier there is that of the mixed layer found, and not of the contact's own crystal and face, and the interface energy includes the heat of that reaction, as far as this thin cell and short search let it go", "the search could add or remove atoms at the chemical potentials given, as if from a reservoir, and the interface energy includes what that gained; had the two crystals been their only source, with pure elements left over, the same cells would give −0.46 J/m², or less if those elements reacted in turn", "the valence edge is the highest level on the k-mesh, without spin–orbit coupling, so the gap and the hole barrier may be a little over this method's converged values"]}, "run_times": ["structure search with the learned potential PET-MAD (99 atoms): 417 s on 16 vCPUs (AMD EPYC).", "r²SCAN relaxation (99 atoms): 72 s on 16 vCPUs (AMD EPYC).", "r²SCAN single point (99 atoms): 182 s on 16 vCPUs (AMD EPYC)."]}